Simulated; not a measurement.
{"formula": "BaSc2S4", "space_group": "Pnma", "property": "refractive index and optical absorption", "method": {"name": "r²SCAN by independent particles, moved to HSE06's gap, without excitons, local fields, phonons or spin–orbit coupling", "program": "dft", "known_error": "In our tests on 54 crystals with direct gaps over 1.2 eV, it missed the refractive index measured below the gap by 3% on average, while Abbe numbers were about a quarter too high, and absorption near the edge was often only half the measured."}, "notes": ["The onsets share the error of HSE06's gap. In our tests on 150 semiconductors to which it gave 1 to 4 eV, HSE06 missed the measured gap by 0.3 eV on average, and was up to about 1 eV too narrow in ionic ones.", "The remaining notes are on the crystal's structure and ground state.", "The gap in r²SCAN is typically 20 to 30% too narrow, by our tests."], "structure": {"cell": {"a": 11.963, "b": 3.841, "c": 13.92}, "sites": [["Ba", "4c", 0.2404, 0.25, 0.1651], ["Sc", "4c", 0.0626, 0.25, 0.3929], ["Sc", "4c", 0.0776, 0.25, 0.9002], ["S", "4c", 0.0794, 0.25, 0.5746], ["S", "4c", 0.295, 0.25, 0.8503], ["S", "4c", 0.3824, 0.25, 0.5221], ["S", "4c", 0.475, 0.25, 0.2836]], "relaxed_in": "r²SCAN", "starting_structure": "a calculated one from the Alexandria database"}, "values": {"refractive_index_at_long_wavelengths": 2.49, "electronic_permittivity": 6.22, "refractive_index_at_589_nm": 2.68, "refractive_index_at_589_nm_by_polarisation": {"along a": 2.62, "along b": 2.73, "along c": 2.69}, "birefringence_at_long_wavelengths": 0.073, "birefringence_at_589_nm": 0.104, "abbe_number": null, "onset_of_direct_absorption_at_1_per_μm_eV": 2.88, "onset_above_band_gap_eV": 0.63, "onset_of_direct_absorption_at_10_per_μm_eV": 3.42, "direct_absorption_at_589_nm_per_μm": 0, "efficiency_of_an_ideal_solar_cell_0.5_μm_thick_by_direct_absorption_percent": 6.0}, "ground_state": {"method": "r²SCAN", "program": "dft", "energy_above_hull_meV_per_atom": 0, "magnetic_order": "none"}, "notes_on_the_results": {"notes": ["Every transition is moved up by 0.59 eV, which makes the least direct gap 2.26 eV, as in HSE06. That is also its band gap.", "The transition across r²SCAN's least direct gap, at Γ, is forbidden or nearly so: its Kane energy 2|p|²/m is under 0.01 eV. The first transition at that point whose mean Kane energy is 1 eV or more lies 1.05 eV higher.", "Direct absorption that is under 1 per μm, but can still matter in a thick piece, begins at the least direct gap of 2.26 eV.", "Some polarisation reaches 1 per μm at 2.79 eV, and at 2.96 eV all of them do, a spread of 0.17 eV. By axis, it is first reached at 2.83 eV along a, 2.96 eV along b and 2.79 eV along c.", "Up to 9 eV, the mean ε₂, smoothed, has peaks of 9.0 at 4.1 eV and 7.6 at 6.0 eV.", "The mean index rises by 0.1799 from 656 to 486 nm, for an Abbe number of 9.3, which doesn't count, since the crystal absorbs at or near those wavelengths.", "Sunlight (AM1.5G) offers 9.7 mA/cm² above the band gap of 2.26 eV, of which a film 500 nm thick on a mirror, with no reflection at its front, absorbs 3.4. With only the radiative loss of a perfect absorber with that gap, a film's efficiency would be 6.0%."]}, "run_times": {"this_property": ["HSE06 single point with band energies (28 atoms, 24 k-points, bands at 4 k-points): 46 s on 32 vCPUs (AMD EPYC).", "r²SCAN single point with independent-particle optics (28 atoms, 28 k-points, 179 empty bands): 9.7 min on 16 vCPUs (AMD EPYC).", "r²SCAN single point with independent-particle optics (28 atoms, 28 k-points, 1 k-point for the optics, 107 empty bands): 66 s on 4 vCPUs (AMD EPYC).", "Together these used 3.1 vCPU-hours."]}}